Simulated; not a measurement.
{"formula": "GeV4Se8", "space_group": "I-4m2", "property": "surface energy and work function", "of": {"face": "(1 0 1)", "terminations": ["half a plane of V, with 2 Se at 1.16 Å beneath it as cut", "half a plane of V, with Ge at 1.03 Å beneath it as cut"]}, "method": {"name": "r²SCAN on a slab", "program": "dft", "known_error": "In our r²SCAN tests on four faces of Fe and Ni, work functions were 0.25 to 1.0 eV too low, and Fe's mean surface energy matched measurement; other magnets' are untested."}, "notes": ["The slab was started in the crystal's magnetic order, and no other was tried at the face.", "The surface stress is rough: in our test on one face of a metal, it went from 0.8 to 1.9 N/m with the mesh and the thickness.", "The moments are sizes, for each element's outermost atoms, however deep those lie. Each is within a sphere whose radius is about 0.4 of its atom's shortest bond, so a change in that bond at the face changes the value by that alone.", "The cut leaves half of one plane on each side, and a face that ends in a whole plane can have very different values.", "The cut breaks 6.4 V–Se (2.40 to 2.71 Å), 2.1 Ge–Se (2.45 Å) and 2.1 V–V (3.15 Å) bonds per nm², for the two new faces together.", "The slab's two sides differ, so its energy and stress are their means, and any pair of numbers is in the order of the terminations.", "The slab is bare and stoichiometric. A learned potential (PET-OMat) chose its cut and starting positions, from which r²SCAN relaxed it, with its middle held. A reconstruction may have been missed, and no other thickness was tried.", "The remaining notes are on the crystal's structure and ground state.", "Without a U, r²SCAN can turn an insulating sulfide or selenide with moments into a metal, as r²SCAN did GaV₄S₈ in our tests, though most such metals had no gap in HSE06 either.", "r²SCAN can give a metal moments that are too large, or that the real one lacks, and can choose the wrong order."], "structure": {"cell": {"a": 7.421, "c": 10.172}, "sites": [["Ge", "2a", 0, 0, 0], ["V", "8i", 0.2261, 0, 0.3982], ["Se", "8i", 0.244, 0, 0.6343], ["Se", "8i", 0.2742, 0, 0.1343]], "relaxed_in": "r²SCAN", "starting_structure": "a calculated one from the Materials Project", "slab": {"atoms": 52, "thickness_A": 12.0, "surface_cell": {"a": 7.31, "b": 12.79, "gamma": 91.0}}}, "values": {"mean_surface_energy_J_per_m2": 0.62, "work_function_eV": [4.74, 4.33], "mean_tensile_surface_stress_averaged_over_directions_N_per_m": 0.6, "outer_atoms_move_out_from_slab_middle_A": [{"V": -0.22}, {"V": -0.58}], "moment_within_spheres_of_topmost_atoms_μB": [{"V": 1.76}, {"V": 2.43}], "their_moment_within_spheres_in_the_crystal_μB": [{"V": 1.78}, {"V": 1.78}]}, "ground_state": {"method": "r²SCAN", "program": "dft", "energy_above_hull_meV_per_atom": 0, "magnetic_order": "ferromagnetic"}, "notes_on_the_results": {"notes": ["Another cut of this face gives 0.6 J/m², as the mean of its two sides.", "The remaining notes are on the crystal's structure and ground state.", "The crystal's relaxation began in space group F-43m with 13 atoms in the primitive cell, and didn't keep that symmetry."]}, "run_times": {"this_property": ["The learned potential PET-OMat, first guess at the structure, which DFT may not use (13 atoms): 21 s on 4 vCPUs (Intel Xeon).", "The learned potential PET-OMat, screening and relaxations of candidate slabs, 3 runs (at most 96 atoms): from 36 s (1 face) to 6.4 min (13 faces) on 16 vCPUs (AMD EPYC), summing to 8.9 min.", "r²SCAN relaxation in a fixed cell, 4 runs (spin-polarised, cell with vacuum): from 81 s (39 atoms, 25 k-points, 7 steps) to 13 min (52 atoms, 15 k-points, 10 steps) on 16 vCPUs (AMD EPYC), summing to 22 min.", "r²SCAN single point, 8 runs (spin-polarised): from 82 s (13 atoms, 704 k-points) to 9.2 min (52 atoms, 40 k-points, cell with vacuum) on 16 vCPUs (AMD EPYC), summing to 31 min.", "r²SCAN single point with band energies (26 atoms, 64 k-points, bands at 13 k-points, spin-polarised, cell with vacuum): 3.3 min on 16 vCPUs (AMD EPYC).", "Together these used 18 vCPU-hours.", "These runs were for 4 cuts of its faces together."]}}